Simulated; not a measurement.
{"formula": "Mn2HfS4", "space_group": "P4_122", "property": "orbital make-up of the electronic states", "method": {"name": "r²SCAN, with Löwdin's projections of the states", "program": "our DFT code", "known_error": "In our tests on 61 crystals, our DFT code and VASP agreed within 0.05 eV on a centre and 1 point on a share nine times in ten, but another choice of orbitals often changes a share by 10 to 60% of itself, and typically moves a centre by 0.1 eV, or by 0.3 for an early metal's d and 0.7 for a metal's p."}, "notes": ["Our DFT code projects the states on free atoms' orbitals, made orthogonal by Löwdin's method, and our own script averages over energy, so counts and shares are approximate.", "A shell's centre is the mean energy of the middle 80% of its filled states, over all its element's atoms, and its marks are the means around their 10% and 90% points. Its count includes its share of the bonds, so a formally empty shell has one too.", "Energies are from the valence-band top, and states are counted down to −12 eV, or −17 for Hf 5d and S 3p. A shell may have gaps between its marks, so its centre is a mean and needn't be a level. Weight in a distant band can pull a mark far out, and the centre too.", "The shares of the highest filled and the lowest empty state are means over any states that are degenerate with them. Those within 0.3 eV can differ, since a flatter band nearby can outweigh that state.", "The rest of the states lies in shells that aren't named, such as most elements' outer s, or in no orbital, as between the atoms. Most metals' empty p shells aren't projected on, so their neighbours' counts and shares take in part of that weight.", "These states are calculated without spin–orbit coupling, which would split Hf 5d.", "The remaining notes are on the crystal's structure and ground state.", "r²SCAN can choose the wrong magnetic order, or give one to a crystal that really has none."], "caution": "The crystal's structure or ground state is in some doubt; see the notes after the results.", "values": {"filled_shells": {"Mn 3d": {"electrons_per_atom": 5.3, "centre_eV": -2.92, "lower_mark_eV": -4.5, "upper_mark_eV": -1.1}, "Hf 5d": {"electrons_per_atom": 2.5, "centre_eV": null, "lower_mark_eV": null, "upper_mark_eV": -2.0}, "S 3p": {"electrons_per_atom": 4.9, "centre_eV": -3.4, "lower_mark_eV": -5.2, "upper_mark_eV": -1.3}}, "shares_within_0.3_eV_of_the_valence_band_top_percent": {"S 3p": 58, "Mn 3d": 37, "Hf 5d": 2, "the rest": 3}, "shares_within_0.3_eV_of_the_conduction_band_bottom_percent": {"Hf 5d": 52, "Mn 3d": 15, "S 3p": 8, "the rest": 25}, "shares_of_the_highest_filled_state_percent": {"S 3p": 62, "Mn 3d": 35, "Hf 5d": 1, "the rest": 2}, "shares_of_the_lowest_empty_state_percent": {"Hf 5d": 53, "Mn 3d": 15, "S 3p": 4, "the rest": 28}}, "structure": {"cell": {"a": 7.448, "c": 10.478}, "sites": [["Mn", "4a", 0, 0.2459, 0], ["Mn", "4c", 0.2496, 0.2496, 0.375], ["Hf", "4b", 0.5, 0.2361, 0], ["S", "8d", 0.0125, 0.2509, 0.7547], ["S", "8d", 0.2551, 0.4858, 0.9926]], "relaxed_in": "r²SCAN", "starting_structure": "a calculated one from the Alexandria database"}, "ground_state": {"method": "r²SCAN", "program": "our DFT code", "energy_above_hull_meV_per_atom": 20, "magnetic_order": "ferrimagnetic"}, "notes_on_the_results": {"notes": ["Part of Hf 5d lies far down, among the s bands, which pull its lower mark down to −12.6 eV, and can pull its centre too, which comes out at −4.75 eV, so neither is given as a value.", "The remaining notes are on the crystal's structure and ground state.", "Without a U, the gap in r²SCAN of a compound with moments on an open d shell can be several times too narrow."]}, "run_times": {"this_property": ["Our DFT code, r²SCAN single point with density of states (28 atoms, 48 k-points, 384-point k-mesh for the density of states, spin-polarised): 6.2 min on 16 vCPUs (Intel Xeon)."]}}